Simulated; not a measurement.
{"formula": "Nd3Cu3Sb4", "space_group": "I-43d", "property": "refractive index and optical absorption", "method": {"name": "r²SCAN by independent particles, moved to HSE06's gap, without excitons, local fields, phonons or spin–orbit coupling", "program": "our DFT code"}, "notes": ["If p, d or f levels of Sb form a band edge, spin–orbit coupling mixes them, which can brighten a weak or forbidden transition, though not one that parity forbids. The 4f electrons of Nd are held in the core, so every transition from or to them is missing, and the real crystal can absorb light below these onsets.", "The remaining notes are on the crystal's structure and ground state.", "Nd is calculated as trivalent, with its 4f electrons held in the core, so their moment and levels are left out. Its PAW file is pslibrary's, regenerated with an added f projector that was set by agreement with VASP.", "The ground state's values with spin–orbit coupling are our DFT code's without it, plus the changes that VASP finds in r²SCAN, since our DFT code can't add it with our PAW files that hold 4f electrons in the core."], "caution": "Some of these results are doubtful; see the notes after them.", "values": {"refractive_index_at_long_wavelengths": 4.67, "electronic_permittivity": 21.8, "refractive_index_at_589_nm": 5.04, "abbe_number": null, "onset_of_direct_absorption_at_1_per_μm_eV": 0.73, "onset_above_band_gap_eV": 0.27, "onset_of_direct_absorption_at_10_per_μm_eV": 1.34, "direct_absorption_at_589_nm_per_μm": 62, "efficiency_of_an_ideal_solar_cell_0.5_μm_thick_by_direct_absorption_percent": 11.4}, "structure": {"cell": {"a": 9.748}, "sites": [["Nd", "12a", 0.375, 0, 0.25], ["Cu", "12b", 0.875, 0, 0.25], ["Sb", "16c", 0.0784, 0.0784, 0.0784]], "relaxed_in": "r²SCAN", "starting_structure": "a calculated one from the Materials Project"}, "ground_state": {"method": "r²SCAN", "program": "our DFT code", "energy_above_hull_meV_per_atom": 0, "magnetic_order_without_4f_moments": "none"}, "notes_on_the_results": {"notes": ["Every transition is moved up by 0.16 eV, which makes the least direct gap 0.55 eV, as in HSE06. The band gap in HSE06 is 0.47 eV, and without phonons nothing is absorbed between the two.", "The transition across r²SCAN's least direct gap, at Γ, is weak: its Kane energy 2|p|²/m is 0.23 eV, as a mean over polarisations. Several states lie at each end, and the Kane energy is summed over those at one end. The first transition at that point whose mean Kane energy is 1 eV or more lies 0.72 eV higher.", "Up to 8 eV, the mean ε₂, smoothed, has a peak of 29 at 2.1 eV.", "Light of 589 nm lies above the direct gap, so the index there is the real part of a complex one, which we haven't tested and which can change fast with the wavelength. The index doesn't rise from 656 nm to 486, where it is 5.59 and 4.13, so it has no Abbe number.", "Sunlight (AM1.5G) offers 66.8 mA/cm² above the band gap of 0.47 eV, of which a film 500 nm thick on a mirror, with no reflection at its front, absorbs 58.7 by direct transitions. With only the radiative loss of a perfect absorber with that gap, a film's efficiency would be 11.4%.", "Spin–orbit coupling, which is left out, narrows the least direct gap by an estimated 0.07 eV, and may move the onsets by as much.", "The onsets share the error of HSE06's gap. We have no test on a narrow gap among heavy atoms with 4f electrons in the core, and in our tests on 56 compounds of Tl, Pb or Bi, HSE06 without spin–orbit coupling missed the measured gap by 0.5 eV on average, and was usually too wide.", "The remaining notes are on the crystal's structure and ground state.", "The ground state's band edges weren't searched for again with spin–orbit coupling, so its gap with that may be too wide.", "Without spin–orbit coupling, a narrow gap in r²SCAN of a compound of Sb, Te, Hg or Tl can be too wide as well as too narrow."], "on_the_method": {"known_error": "We have no test with 4f electrons held in the core, and in our tests on 54 other crystals with direct gaps over 1.2 eV, it missed the refractive index measured below the gap by 3% on average."}}, "run_times": {"this_property": ["Our DFT code, HSE06 single point with band energies (20 atoms, 32 k-points, bands at 1 k-point): 2.4 min on 16 vCPUs (AMD EPYC).", "Our DFT code, r²SCAN single point with independent-particle optics, 2 runs (20 atoms, 5×5×5 k-mesh): 66 s (1 k-point for the optics, 55 empty bands) and 15 min (116 empty bands) on 4 vCPUs (AMD EPYC).", "Together these used 1.7 vCPU-hours."]}}